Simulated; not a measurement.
{"formula": "ZrNiPt2", "space_group": "P4/mmm", "property": "Bader charges", "method": {"name": "r²SCAN, with Bader's analysis of the density", "program": "our DFT code", "known_error": "In our tests on over 100 crystals, our DFT code's and VASP's mean charges of an element differed by 0.01 e in the median, and by about 0.3 e at most, in perchlorates, where our DFT code's match a calculation with all the electrons."}, "notes": ["A Bader charge is not an oxidation state: in a salt it's usually smaller, and in an alloy it also counts how the atoms share the space.", "Our own script averages the atoms' charges, and gives any maximum of the density on a bond between two like atoms of a non-metal or metalloid to those atoms.", "Electrons between the atoms, as in an electride, count as an atom's unless the density has a maximum there.", "The values leave out spin–orbit coupling."], "values": {"mean_charges_e": {"Zr": 1.87, "Ni": -0.05, "Pt": -0.91}, "mean_basin_volumes_Å3": {"Zr": 11.6, "Ni": 12.0, "Pt": 18.6}}, "structure": {"cell": {"a": 3.951, "c": 3.902}, "sites": [["Zr", "1a", 0, 0, 0], ["Ni", "1c", 0.5, 0.5, 0], ["Pt", "2e", 0, 0.5, 0.5]], "relaxed_in": "r²SCAN", "starting_structure": "a calculated one from the Open Quantum Materials Database"}, "ground_state": {"method": "r²SCAN", "program": "our DFT code", "energy_above_hull_meV_per_atom": 24, "magnetic_order": "none"}, "notes_on_the_results": {"notes": ["The remaining notes are on the crystal's structure and ground state.", "The crystal lies 24 meV per atom above another structure of this formula, one from our own calculations in space group Cmcm."]}, "run_times": {"this_property": ["Our DFT code, r²SCAN single point with Bader charges (4 atoms, 3,528 k-points): 20 s on 4 vCPUs (AMD EPYC)."]}}